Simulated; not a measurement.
{"material": "amorphous SiO₂/largely crystalline HfO₂ with an oxide layer of 75% Tb and 25% Y", "family": "dipole layers between amorphous silica and largely crystalline hafnia", "design": {"dopant": "Tb", "codopant": "Y", "share": 25}, "added_cations_1e14_per_cm2": {"Tb": 5.44, "Y": 1.81}, "method": "Learned potentials made this structure. NEP89 quenched the two films, and PET-MAD relaxed them, and then, with every mass set to 25 u, melted the middle of the stack at 5000 K, held it at 3200 K for 4.5 ps, cooled it to 1400 K in 9 ps and then to 100 K, and relaxed it. r²SCAN in our DFT code at 500 eV (PAW, Γ point, dipole correction) then relaxed it for up to 12 steps, towards 0.12 eV/Å. Atoms tagged 0 stayed where the potentials put them, and those tagged 2 moved as one body. The undoped stacks' and crystalline oxides' values were calculated beforehand in our DFT code, with the same PAW files. A threshold shift is the vacuum step of a blank, which is the same stack with a layer of HfO₂, less this stack's. The learned potential is poor for open 4f shells, so it melted Y in place of Tb, and only the DFT relaxation tells the two apart. There Tb is trivalent, with its 4f electrons held in the core, so their levels are left out of the gap.", "check_against_measurements": "This method missed its check: for six elements, differences between mean shifts were 0.32 V off, where 0.25 was allowed and predicting no change gives 0.44. That supports a large change's direction, and not its size. The other quantities are unchecked. No measured shift was compared for Tb. Measured with Y alone, in other stacks: −0.14 V for 0.1 nm of its oxide, and −0.22 V for 0.7 nm (Zheng et al., IEEE Transactions on Electron Devices, 2022).", "limits": "There is no silicon channel, gate metal or fixed charge, and the layer was put at the interface by hand. The potentials have no explicit long-range electrostatics. PET-MAD's energies favour large dipoles more than r²SCAN's do, so it probably exaggerates differences between layers. The slab's free faces can set its gap. The melt's height is fixed by an assumed volume for each oxide, which the added thickness mostly repeats.", "note": "This is one small glass. Its step scatters from glass to glass by 0.6 to 1.2 V, depending on the layer, so only the mean of many is a prediction. A state's shares are as our DFT code divides it among the atoms, and another division would give other shares.", "caution": "Some of these results are doubtful; see the notes after them.", "zero_of_the_shifts": "The blank only adds HfO₂ to HfO₂, which should shift nothing, yet its vacuum step lies 0.26 ± 0.05 V from that of the stack with no layer, for an unknown cause. So the zero of these shifts is unsure by about that much, and those from the blank were mostly more negative than the measured ones.", "threshold_shift_of_all_cells_V": {"mean": -0.45, "standard_error": 0.07, "cells": 126, "mean_from_the_stack_with_no_layer": -0.193}, "r2SCAN": {"vacuum_step_hafnia_less_silica_eV": -0.746, "slab_gap_eV": 4.506, "highest_filled_state_shares": {"O": 0.95, "Si": 0.0, "Hf": 0.03, "Tb": 0.01, "Y": 0.0}, "lowest_empty_state_shares": {"O": 0.46, "Si": 0.04, "Hf": 0.43, "Tb": 0.07, "Y": 0.0}, "threshold_shift_V": -0.521, "largest_force_left_eV_per_angstrom": 0.076, "dopants": {"Tb": {"effective_coordination_number": 5.45, "oxygen_bond_angstrom": 2.278, "share_of_its_oxygens_on_Si": 0.56, "share_of_its_oxygens_on_Hf": 0.63}, "Y": {"effective_coordination_number": 6.46, "oxygen_bond_angstrom": 2.282, "share_of_its_oxygens_on_Si": 0.07, "share_of_its_oxygens_on_Hf": 1.0}}, "Si_O_Si_bridges": 40, "oxygens_on_one_Si": 16, "O_O_bonds": 0}, "structure_from_the_learned_potentials": {"cell_angstrom": [10.5, 10.5, 29.0], "elements": "O O Si O O O O O O Si Si O Si Si Si O O O Si O O O Si O O O Si Si O O Si O O O Si O Si O O Si O O O O O Si O Si O Si Si O O Si Si Si O O O O O Si O O O O Si Si O O O O Hf O O Hf Hf O O Hf O O O Hf O O O O O O O O O Hf O O O Hf Hf O O Hf O Hf O O Hf O Hf O Hf O O O Hf O Hf Hf O O O O O Hf Hf O Hf Hf Hf Hf O O O O O O Hf O O O O Hf O O O O Tb O O O Tb O Tb Y Tb O O Tb Tb Y O O O O", "tags": "01111011100000101111101111100001011011100010001001100011011011101101010121122121111122211211222211222111122221212111122222112112111111221122222211111111111111111111", "positions_angstrom": [[4.499, 5.243, 7.967], [1.93, 2.626, 9.693], [2.428, 8.464, 14.783], [8.316, 10.428, 15.073], [3.753, 5.455, 10.71], [5.368, 9.921, 7.797], [8.104, 3.292, 14.008], [8.251, 8.765, 12.892], [8.166, 7.119, 10.862], [0.792, 3.009, 8.618], [7.914, 2.068, 6.343], [8.447, 5.785, 8.477], [2.76, 0.124, 5.603], [0.438, 2.083, 5.833], [7.728, 5.881, 9.936], [2.792, 8.955, 5.19], [0.964, 7.913, 10.744], [7.487, 6.175, 13.327], [0.614, 6.608, 11.583], [8.107, 4.505, 10.766], [9.983, 6.885, 12.705], [0.823, 3.657, 5.448], [5.184, 8.506, 15.359], [5.258, 3.538, 10.036], [3.809, 1.472, 10.967], [6.123, 1.113, 9.822], [2.363, 2.2, 11.191], [3.788, 9.513, 7.99], [1.086, 4.467, 7.899], [6.609, 2.054, 5.338], [2.963, 7.455, 6.02], [6.132, 5.974, 9.81], [4.731, 3.863, 5.713], [5.741, 2.269, 12.366], [4.836, 5.048, 9.562], [4.02, 1.155, 5.184], [3.105, 5.071, 12.189], [5.743, 4.867, 15.591], [6.257, 10.381, 13.361], [8.201, 5.135, 7.02], [9.337, 1.757, 5.59], [6.716, 5.608, 6.451], [9.943, 3.172, 12.127], [8.079, 3.522, 7.047], [2.84, 0.066, 7.222], [6.01, 0.874, 8.213], [2.554, 3.528, 12.107], [5.057, 2.26, 5.871], [9.622, 5.495, 6.249], [9.67, 4.013, 10.787], [5.268, 2.103, 10.76], [3.342, 8.028, 7.497], [1.396, 0.926, 5.143], [5.08, 5.308, 6.438], [7.482, 9.53, 14.072], [9.719, 3.373, 13.736], [7.493, 1.018, 7.534], [4.274, 2.604, 17.58], [6.714, 8.268, 14.853], [1.676, 6.366, 6.037], [1.542, 1.027, 11.938], [5.417, 1.222, 13.666], [9.921, 3.09, 9.484], [4.261, 6.503, 5.64], [3.442, 9.554, 9.562], [0.133, 5.315, 10.692], [0.707, 5.04, 6.387], [8.419, 7.202, 12.486], [0.707, 1.94, 7.415], [1.947, 6.152, 12.413], [5.08, 1.998, 7.484], [4.014, 8.378, 14.246], [9.073, 4.773, 22.318], [7.356, 2.602, 17.886], [7.376, 10.396, 18.134], [3.822, 2.186, 23.424], [7.322, 2.187, 23.426], [0.758, 7.816, 18.506], [5.571, 6.135, 23.799], [0.229, 5.625, 15.95], [2.09, 10.218, 20.124], [5.533, 4.949, 20.149], [9.111, 5.015, 20.132], [7.341, 6.512, 19.738], [0.318, 8.909, 22.042], [9.074, 3.33, 23.848], [3.821, 8.908, 22.039], [4.102, 5.196, 17.913], [2.272, 1.76, 16.092], [3.826, 6.187, 21.84], [10.483, 2.459, 17.948], [1.685, 9.184, 13.539], [7.316, 8.907, 22.041], [9.066, 10.021, 22.325], [7.32, 6.188, 21.84], [9.067, 0.887, 23.798], [9.514, 7.159, 16.217], [0.267, 6.319, 19.716], [5.569, 10.025, 22.328], [7.326, 3.658, 22.032], [2.071, 3.328, 23.842], [2.038, 9.322, 18.21], [7.274, 5.134, 18.224], [3.841, 5.636, 15.783], [8.986, 2.346, 19.929], [0.322, 6.189, 21.839], [5.574, 4.775, 22.317], [5.57, 0.89, 23.805], [0.318, 7.432, 23.428], [9.096, 10.32, 20.169], [3.82, 7.433, 23.428], [5.539, 10.335, 20.198], [9.066, 8.576, 23.853], [8.996, 4.405, 16.391], [0.207, 1.182, 19.657], [2.109, 5.422, 20.152], [9.071, 3.825, 18.419], [0.32, 2.185, 23.422], [2.069, 6.133, 23.795], [3.824, 3.657, 22.03], [2.07, 0.886, 23.795], [0.318, 0.938, 21.839], [5.624, 7.485, 19.985], [7.356, 1.112, 19.684], [7.316, 7.432, 23.429], [0.32, 5.094, 18.061], [4.107, 1.123, 16.253], [2.069, 10.02, 22.323], [3.934, 6.31, 19.695], [5.684, 3.807, 18.431], [3.441, 7.953, 18.71], [0.326, 10.413, 18.08], [5.577, 2.342, 19.828], [9.067, 7.524, 19.87], [3.827, 0.938, 21.841], [2.069, 8.576, 23.851], [3.842, 1.217, 19.802], [2.31, 9.545, 16.019], [7.317, 0.938, 21.842], [0.322, 3.658, 22.028], [5.567, 8.579, 23.857], [2.073, 4.772, 22.317], [9.07, 6.135, 23.797], [5.572, 3.332, 23.843], [3.853, 0.956, 14.022], [10.212, 2.055, 14.556], [1.49, 0.829, 14.291], [2.087, 6.982, 15.335], [3.756, 0.123, 18.089], [10.458, 4.71, 14.211], [2.277, 9.436, 11.283], [2.164, 4.629, 16.019], [7.494, 6.29, 16.237], [1.991, 3.332, 17.72], [9.138, 8.929, 18.18], [5.891, 1.961, 15.05], [5.233, 9.895, 16.144], [6.296, 4.399, 13.542], [8.166, 1.952, 15.819], [5.541, 9.024, 18.396], [7.284, 7.676, 17.942], [2.12, 2.261, 19.66], [4.919, 7.313, 16.41], [4.1, 5.145, 13.488]]}, "structure_after_r2SCAN": {"cell_angstrom": [10.5, 10.5, 29.0], "elements": "O O Si O O O O O O Si Si O Si Si Si O O O Si O O O Si O O O Si Si O O Si O O O Si O Si O O Si O O O O O Si O Si O Si Si O O Si Si Si O O O O O Si O O O O Si Si O O O O Hf O O Hf Hf O O Hf O O O Hf O O O O O O O O O Hf O O O Hf Hf O O Hf O Hf O O Hf O Hf O Hf O O O Hf O Hf Hf O O O O O Hf Hf O Hf Hf Hf Hf O O O O O O Hf O O O O Hf O O O O Tb O O O Tb O Tb Y Tb O O Tb Tb Y O O O O", "tags": "01111011100000101111101111100001011011100010001001100011011011101101010121122121111122211211222211222111122221212111122222112112111111221122222211111111111111111111", "positions_angstrom": [[4.499, 5.243, 7.967], [1.952, 2.707, 9.673], [2.64, 8.717, 14.53], [8.616, 10.523, 14.787], [3.78, 5.44, 10.61], [5.368, 9.921, 7.797], [8.253, 3.454, 13.936], [8.441, 8.969, 12.567], [8.27, 7.206, 10.736], [0.792, 3.009, 8.618], [7.914, 2.068, 6.343], [8.447, 5.785, 8.477], [2.76, 0.124, 5.603], [0.438, 2.083, 5.833], [7.753, 5.933, 9.922], [2.792, 8.955, 5.19], [0.961, 7.9, 10.496], [7.655, 6.384, 13.247], [0.69, 6.652, 11.44], [8.134, 4.583, 10.799], [10.116, 7.038, 12.586], [0.823, 3.657, 5.448], [5.377, 8.753, 15.026], [5.435, 3.61, 9.875], [3.878, 1.654, 10.88], [6.17, 1.122, 9.808], [2.431, 2.336, 11.165], [3.788, 9.513, 7.99], [1.086, 4.467, 7.899], [6.609, 2.054, 5.338], [2.963, 7.455, 6.02], [6.158, 6.075, 9.817], [4.731, 3.863, 5.713], [5.873, 2.481, 12.206], [4.908, 5.102, 9.519], [4.02, 1.155, 5.184], [3.182, 5.177, 12.111], [5.932, 5.004, 15.438], [6.515, 10.652, 13.088], [8.201, 5.135, 7.02], [9.337, 1.757, 5.59], [6.716, 5.608, 6.451], [9.994, 3.151, 12.05], [8.079, 3.522, 7.047], [2.84, 0.066, 7.222], [6.01, 0.874, 8.213], [2.609, 3.643, 12.111], [5.057, 2.26, 5.871], [9.622, 5.495, 6.249], [9.691, 4.034, 10.755], [5.354, 2.217, 10.651], [3.342, 8.028, 7.497], [1.396, 0.926, 5.143], [5.08, 5.308, 6.438], [7.709, 9.744, 13.758], [9.857, 3.511, 13.65], [7.493, 1.018, 7.534], [4.52, 2.864, 17.382], [6.894, 8.52, 14.508], [1.676, 6.366, 6.037], [1.582, 1.181, 11.879], [5.592, 1.41, 13.469], [9.898, 3.108, 9.442], [4.261, 6.503, 5.64], [3.486, 9.599, 9.558], [0.18, 5.312, 10.653], [0.707, 5.04, 6.387], [8.566, 7.37, 12.334], [0.707, 1.94, 7.415], [2.051, 6.294, 12.271], [5.08, 1.998, 7.484], [4.194, 8.644, 13.926], [9.363, 5.166, 21.923], [7.63, 3.0, 17.597], [7.704, 10.888, 17.61], [4.112, 2.58, 23.028], [7.612, 2.581, 23.03], [1.026, 8.185, 18.135], [5.861, 6.529, 23.403], [0.451, 5.926, 15.596], [2.326, 10.561, 19.76], [5.806, 5.345, 19.755], [9.393, 5.408, 19.754], [7.612, 6.911, 19.352], [0.608, 9.303, 21.647], [9.364, 3.724, 23.452], [4.111, 9.302, 21.644], [4.262, 5.474, 17.594], [2.512, 2.094, 15.86], [4.116, 6.581, 21.444], [10.786, 2.857, 17.643], [1.769, 9.349, 13.341], [7.606, 9.301, 21.645], [9.356, 10.415, 21.93], [7.61, 6.582, 21.444], [9.357, 1.281, 23.402], [9.768, 7.504, 15.848], [0.534, 6.699, 19.341], [5.859, 10.419, 21.933], [7.616, 4.052, 21.636], [2.361, 3.722, 23.446], [2.303, 9.677, 17.908], [7.533, 5.52, 17.872], [4.044, 5.874, 15.492], [9.273, 2.73, 19.585], [0.612, 6.583, 21.443], [5.864, 5.169, 21.921], [5.86, 1.284, 23.409], [0.608, 7.826, 23.033], [9.358, 10.691, 19.749], [4.11, 7.827, 23.033], [5.871, 10.738, 19.784], [9.356, 8.97, 23.457], [9.244, 4.817, 16.079], [0.488, 1.539, 19.274], [2.38, 5.78, 19.764], [9.353, 4.207, 18.063], [0.61, 2.579, 23.027], [2.36, 6.527, 23.399], [4.114, 4.051, 21.634], [2.36, 1.28, 23.4], [0.608, 1.332, 21.443], [5.891, 7.872, 19.619], [7.659, 1.507, 19.294], [7.606, 7.826, 23.034], [0.6, 5.48, 17.695], [4.306, 1.408, 15.995], [2.36, 10.414, 21.928], [4.202, 6.676, 19.327], [5.95, 4.189, 18.052], [3.728, 8.288, 18.302], [0.611, 10.795, 17.658], [5.899, 2.765, 19.51], [9.341, 7.907, 19.45], [4.118, 1.332, 21.446], [2.36, 8.97, 23.456], [4.184, 1.642, 19.409], [2.562, 9.855, 15.719], [7.607, 1.332, 21.446], [0.612, 4.052, 21.632], [5.857, 8.973, 23.462], [2.364, 5.166, 21.921], [9.36, 6.529, 23.401], [5.862, 3.726, 23.448], [4.037, 1.147, 13.802], [10.342, 2.244, 14.542], [1.606, 1.021, 14.203], [2.329, 7.256, 15.117], [4.039, 0.423, 17.785], [10.673, 4.852, 13.917], [2.09, 9.562, 11.112], [2.366, 4.884, 15.66], [7.725, 6.607, 15.863], [2.28, 3.757, 17.476], [9.432, 9.265, 17.701], [6.079, 2.158, 14.842], [5.419, 10.138, 15.812], [6.487, 4.536, 13.382], [8.313, 1.967, 15.698], [5.81, 9.384, 18.032], [7.529, 8.071, 17.559], [2.405, 2.592, 19.346], [5.179, 7.53, 16.046], [4.261, 5.329, 13.323]]}, "notes_on_the_results": {"known_limit": "Where our DFT code holds a lanthanide's 4f shell in the core, it uses pslibrary's PAW files with an added f projector. That projector was set by agreement with VASP, so a repeat in VASP isn't wholly independent. "}, "run_times": ["melt and quench of 2 cells with the learned potential PET-MAD, 64 runs (164 atoms): 2,499 to 4,549 s each on 4 vCPUs (AMD EPYC, Intel Xeon).", "r²SCAN relaxation in our DFT code, 127 runs (164 atoms): 147 to 1,082 s each on 16 vCPUs (AMD EPYC, Intel Xeon).", "HSE06 single point in our DFT code, 4 runs (164 atoms): 562 to 1,181 s each on 16 vCPUs (AMD EPYC, Intel Xeon)."]}